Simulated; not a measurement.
{"material": "amorphous Ti₅₆Zr₃₂Al₁₂", "nominal_atomic_percent": {"Al": 12.0, "Ti": 56.0, "Zr": 32.0}, "how_its_cells_were_made": "The learned potential PET-MAD-S 1.6 cooled 6 melts of about 100 atoms (starting temperature 1900 to 2200 K) at 24 to 190 K/ps, with its pressure corrected to DFT's, to 45% of their starting temperature, and then to 300 K in a few ps. VASP, in r²SCAN at one k-point, without spin, then relaxed each glass's atoms and volume at 0 K. So fast a quench leaves more disorder than a real glass has, and the composition may really crystallise or unmix.", "cell": "Number 3 of 6. One cell's values scatter about the glass's.", "atoms_in_the_cell": {"Al": 12, "Ti": 56, "Zr": 32}, "structure": {"method": "A learned potential's quench, relaxed in r²SCAN by VASP.", "cubic_cell_side_angstrom": 12.399, "positions_angstrom": {"Al": [[0.78, 2.65, 0.82], [5.58, 0.53, 2.32], [3.99, 2.42, 5.1], [11.73, 8.08, 0.7], [8.7, 9.5, 5.45], [5.52, 1.72, 10.08], [12.24, 9.86, 11.14], [2.12, 12.05, 2.05], [6.09, 10.56, 5.88], [6.41, 6.79, 12.25], [9.68, 9.6, 0.14], [3.62, 7.21, 11.93]], "Ti": [[7.58, 4.31, 0.75], [11.65, 7.12, 3.25], [1.03, 2.32, 8.67], [11.3, 9.64, 4.24], [11.0, 7.5, 6.03], [6.45, 7.85, 6.96], [2.06, 0.71, 6.65], [11.7, 2.53, 11.03], [9.15, 6.79, 0.51], [7.59, 12.32, 10.0], [7.16, 8.9, 1.48], [7.95, 6.11, 9.86], [9.38, 8.51, 2.81], [8.24, 11.39, 7.48], [9.9, 5.16, 2.78], [1.49, 3.5, 5.92], [5.77, 3.57, 3.11], [1.05, 7.23, 10.98], [4.66, 7.43, 2.2], [10.34, 2.89, 1.06], [3.13, 5.49, 9.83], [9.54, 12.21, 4.93], [3.33, 4.89, 3.53], [8.94, 8.31, 8.12], [12.14, 10.51, 1.59], [7.24, 11.11, 3.43], [6.57, 8.49, 3.95], [3.66, 5.15, 6.27], [0.11, 11.86, 4.57], [9.82, 10.48, 9.7], [5.7, 6.16, 4.83], [8.54, 6.76, 4.88], [6.25, 3.79, 6.02], [11.78, 1.43, 6.48], [8.29, 5.52, 7.06], [0.36, 4.76, 10.13], [2.07, 4.99, 0.01], [7.19, 6.16, 2.53], [10.63, 2.26, 3.97], [5.72, 2.41, 0.33], [8.16, 3.84, 4.07], [6.73, 1.35, 4.7], [5.66, 4.47, 10.8], [7.78, 8.88, 10.71], [10.9, 3.48, 8.44], [10.33, 7.61, 10.62], [5.53, 7.5, 9.72], [4.7, 10.22, 2.16], [4.67, 4.82, 0.96], [11.81, 0.67, 2.1], [10.6, 6.07, 8.49], [5.59, 5.3, 8.25], [9.69, 11.31, 2.36], [3.27, 0.24, 9.41], [2.28, 9.78, 0.41], [9.82, 4.59, 11.03]], "Zr": [[1.49, 6.75, 5.08], [8.96, 2.14, 6.43], [3.52, 7.66, 7.75], [3.58, 10.77, 7.37], [11.77, 5.33, 0.46], [5.74, 0.66, 7.32], [12.35, 8.41, 8.52], [4.2, 12.28, 12.23], [5.91, 10.37, 8.93], [8.3, 1.41, 2.27], [2.65, 9.6, 10.01], [1.12, 0.05, 11.78], [10.41, 12.35, 12.07], [3.77, 3.01, 8.11], [1.11, 5.55, 7.71], [1.3, 9.71, 6.31], [10.9, 10.78, 6.95], [1.75, 9.58, 3.48], [4.04, 8.55, 4.89], [0.51, 11.71, 8.81], [5.22, 9.55, 11.84], [1.79, 7.13, 1.87], [3.35, 2.34, 1.91], [11.0, 4.62, 5.67], [1.31, 1.76, 3.98], [0.42, 4.43, 3.05], [10.18, 0.84, 9.03], [7.37, 11.48, 0.35], [8.38, 2.14, 11.41], [3.83, 11.92, 4.46], [7.63, 3.25, 8.73], [3.0, 2.61, 11.17]]}}, "density": {"method": "The volume that VASP's r²SCAN gave after the learned potential's quench.", "known_error": "Against 31 measured amorphous metals it was 3% high on average, and its root-mean-square error in a change was 9%.", "g_per_cm3": 5.16}, "resistivity": {"method": "Calculated by the Kubo–Greenwood formula, in r²SCAN without spin, by our plane-wave PAW DFT code, at 500 eV on a shifted 3×3×3 mesh. The formula's delta function is broadened to a half-width of 0.1 eV at 1/e of its height. The conductivity is averaged over the axes. The structure is VASP's relaxed one, with no thermal motion, so the temperature enters only by the Fermi function. Spin–orbit coupling, localisation beyond the cell, and a real sample's impurities, voids and surfaces are left out.", "known_error": "It narrowly missed our bar on 93 measured amorphous metals with under 40% of Mn, Fe and Co. It was about 10% low on average, and the root-mean-square error of the logarithm was 26% (32% among films), against 53% for one constant. By a split made afterwards, the 71 that are based on transition metals give 21% against 28%, with 83% of clearly different pairs in the right order, where our bar is 85%. All ten that measure over 300 µΩ cm came out at 0.4 to 0.7 of that. Only one of the 93 held nitrogen, and none was a boride or phosphide of an early transition metal.", "cautions": ["Some of these results are doubtful; see the notes after them."], "at_300_k_microohm_cm": 176.0, "at_other_broadenings_microohm_cm": {"0.05 eV": 181.0, "0.2 eV": 169.0, "0.4 eV": 161.0}, "notes_on_the_results": {"cautions": ["In this cell, the program found no broadening at which the conductivity is level at 300 K.", "Among the checked alloys that were calculated at 100 to 200 µΩ cm, one constant did as well as this method (22%), so a small difference from another such alloy may not be real."]}}, "density_of_states": {"method": "Our sums over the same levels, in r²SCAN without spin, by our plane-wave PAW DFT code, each broadened by exp(−x²/s²) with s = 0.15 eV, and counting both spins.", "known_error": "It wasn't checked against measurements. A measured Sommerfeld coefficient is larger than the bare one, by the electrons' coupling to vibrations and spins.", "at_the_fermi_level_per_ev_and_atom": 1.2}, "run_times": ["r²SCAN ground state and Kubo–Greenwood sums in our DFT code (100 atoms): 315 s on 16 vCPUs (AMD EPYC)."]}